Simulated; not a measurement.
{"formula": "Bi2Ga4O9", "space_group": "Pbam", "property": "point defect", "of": {"defect": "Ga vacancy", "site_is_one_of": [["Ga", "4e", 0, 0, 0.2582], ["Ga", "4h", 0.1492, 0.6632, 0.5]]}, "method": {"name": "r²SCAN supercell at one k-point, searched from several starting structures in PBEsol, corrected for its size, and set against HSE06's band edges", "program": "VASP 6.6.1, with our DFT code for the band edges and the permittivity, and pydefect 0.10.1 for the correction", "known_error": "This sort of defect wasn't checked systematically, but donors' levels deeper than 0.1 eV were 0.4 eV from measured ones on average, and anion vacancies' 0.6 eV; formation energies were 0.5 eV off for Schottky and Frenkel pairs, nearly all in halides, and a like calculation of neutral oxygen vacancies was 0.8 eV off."}, "notes": ["Charges from +3 to −3 were calculated, in a supercell of 60 atoms whose images lie 9.9 Å apart. There, at one mean-value k-point, away from Γ, VASP relaxed 46 defect structures with PBEsol, and then, with r²SCAN, the best at each charge that the defect held. A relaxation stops, often at its first step in the second functional, once it is predicted to gain under 4 meV more in the first or 8 meV in the second, and that gain is counted. One that runs out of steps may have up to 50 meV left. The size correction (after Kumagai and Oba) uses a static permittivity of 14 to 31 by axis.", "The band edges are HSE06's, by our DFT code, 4.2 eV apart. Aligned by the mean electrostatic potential, HSE06's valence-band top lies 0.60 eV below r²SCAN's, and its conduction-band bottom 0.24 eV above r²SCAN's, whose gap is 3.40 eV with the supercell's settings. These values leave out spin–orbit coupling, which narrows the ground state's gap by 0.16 eV. Unless it is said below, a deep level stays put while those edges move, so its depth changes by that edge's shift.", "Only the nearest neighbours are listed, so longer bonds may be left out.", "The remaining notes are on the crystal's structure and ground state.", "With spin–orbit coupling a gap in r²SCAN is usually too narrow, so it needn't be nearer the real one than the gap without."], "caution": "Some of these results are doubtful; see the notes after them.", "structure": {"cell": {"a": 7.965, "b": 8.311, "c": 5.906}, "sites": [["Bi", "4g", 0.1748, 0.3297, 0], ["Ga", "4e", 0, 0, 0.2582], ["Ga", "4h", 0.1492, 0.6632, 0.5], ["O", "2d", 0, 0.5, 0.5], ["O", "4g", 0.1473, 0.0685, 0], ["O", "4h", 0.1321, 0.0927, 0.5], ["O", "8i", 0.1301, 0.7929, 0.2433]], "relaxed_in": "r²SCAN", "starting_structure": "a calculated one from the Materials Project"}, "values": {"stable_charges": null, "transition_levels": null, "formation_energy_with_fermi_level_at_valence_band_top_eV": null, "formation_energy_with_fermi_level_in_mid_gap_eV": null}, "ground_state": {"method": "r²SCAN", "program": "our DFT code", "energy_above_hull_meV_per_atom": 0, "magnetic_order": "none"}, "notes_on_the_results": {"notes": ["The defect's levels aren't settled, since at a charge of +1 and 0 the whole cell rearranged. Started from the same rearrangement, the perfect supercell gains nothing that matters in PBEsol, so the rearrangement is the defect's own, and reaches too far for this cell.", "The study goes on without counting those runs of the defect, so none of the numbers below is settled. Started from the distortion around one of the defect's states, the perfect supercell falls by 0.25 eV in PBEsol, and each state's energy may hold a gain of that kind. As the Fermi level rises through the gap, the defect's charge goes from +3 to +2, then +1, then −1, then −3. (+3/+2) lies 1.16 eV above the valence-band top and 3.08 eV below the conduction-band bottom. (+2/+1) lies 1.28 eV above the valence-band top and 2.96 eV below the conduction-band bottom. (+1/−1) isn't settled: at a charge of 0, a state that holds its hole may be missing. Whatever that state's energy, the charges +1 and −1 cross 1.33 eV above the valence-band top and 2.92 eV below the conduction-band bottom, so the acceptor level is at least that deep. The charge of +1 may not be stable at all, since the state at a charge of 0 may lie lower. (−1/−3) lies 2.32 eV above the valence-band top and 1.93 eV below the conduction-band bottom. It takes more than one electron at once (negative U), and there the charge −2 lies 0.33 eV higher.", "At a charge of −3, one O atom nearby moves 1.1 Å, and then has 1 Ga at 1.80 Å and 1 Bi at 2.25 Å, while one other O atom moves 0.6 Å away from the site. At a charge of −1, one Bi atom nearby moves 2.5 Å towards the site, and then has 3 O at 2.06 to 2.25 Å, and two O have formed a bond of 1.48 Å. At a charge of +1, one O atom nearby moves 2.4 Å, into the empty site, and then has 2 O at 1.45 to 1.52 Å. At a charge of +2, with one unpaired electron and 87% of the atoms' spin on three O, one O atom nearby moves 2.2 Å, into the empty site, and then has 2 O at 1.35 to 1.41 Å. At a charge of +3, one O atom nearby moves 3.3 Å, into the empty site, and then has 2 O at 1.41 to 1.54 Å, while one other O atom moves 2.1 Å, and 4 atoms have between them formed 3 O–O bonds of 1.40 to 1.54 Å.", "Formation energy, not settled: 4.25 eV with the Fermi level in mid-gap (1.27 eV at the valence-band top and −1.73 eV at the conduction-band bottom), under the conditions of growth that favour the defect most, with a chemical potential, counted from the element at 0 K, of −3.65 eV for Ga, in equilibrium with O₂ gas at 1000 K and 1 bar and solid Bi₂O₃ from the Materials Project. Under the conditions that favour it least, it costs 1.80 eV more. Where the energy is below zero, the defect would form until it had moved the Fermi level.", "At a charge of −2 the defect can capture an electron from the conduction-band bottom, which frees 2.26 eV. Its luminescence isn't settled, since its levels aren't, so these numbers are only for information. The atoms then move, by 5.1 amu^½ Å in mass-weighted distance, and give 1.31 eV to phonons, so the emission peaks at 0.95 eV. Of that relaxation, 0.44 eV is the correction for the cell's size, mostly for the ions' polarisation beyond it. The motion and its forces are only those within the cell. By the forces that set off that motion, the phonons' mean energy is 52 meV, and so the Huang–Rhys factor is 25. That makes the band 0.61 eV wide at half its height in the cold, and 0.70 eV at 300 K. The two states' parabolas cross 0.17 eV up, which is the classical barrier to capture without light. Any error in HSE06's gap passes into these energies. This capture is at the level (−2/−3), 1.98 eV above the valence-band top and 2.26 eV below the conduction-band bottom. That isn't among the levels above, since the state at a charge of −2 misses being stable by 0.33 eV where it comes nearest. In that state, with one unpaired electron and 69% of the atoms' spin on one O, one O atom nearby moves 1.1 Å, and then has 1 Ga at 1.81 Å and 1 Bi at 2.42 Å.", "At a charge of +3, +1, 0 and −1 at least one starting structure didn't settle, or rearranged the whole cell, and is left out. It didn't settle on every site, so a lower one may have been missed. At a charge of −1 or above, the vacancy's holes can bond the anions around it in many ways. So further starting structures brought those anions together, or moved one towards the empty site. The most promising new structures, if any, were also relaxed in r²SCAN, and count where it finds them clearly lower. A still lower one isn't ruled out.", "These further numbers aren't settled. States at a charge of +1 and 0 aren't counted, since the whole cell rearranged. If they are counted, then by r²SCAN's own states, at +3, +2, +1, 0, −1, −2 and −3, (+3/+1) lies 0.95 eV above the valence-band top, (+1/0) lies 1.45 eV above the valence-band top and (0/−1) lies 1.76 eV above the valence-band top.", "The remaining notes are on the crystal's structure and ground state.", "The crystal's relaxation began in space group Pnma with 60 atoms in the primitive cell, and ended within 0.03 Å of the higher symmetry of space group Pbam.", "The ground state's band edges weren't searched for again with spin–orbit coupling, so its gap with that may be too wide.", "Without spin–orbit coupling, a wide gap in r²SCAN of an oxide of Bi is typically within about 10% of the measured edge of absorption."]}, "run_times": {"this_property": ["Our DFT code, r²SCAN single point (30 atoms, 24 k-points): 15 s on 4 vCPUs (AMD EPYC).", "Our DFT code, HSE06 single point with band energies (30 atoms, 16 k-points, bands at 2 k-points): 1.9 min on 16 vCPUs (AMD EPYC).", "Our DFT code, r²SCAN single point with band energies (30 atoms, 54 k-points, bands at 4 k-points): 23 s on 4 vCPUs (AMD EPYC).", "Our DFT code, r²SCAN DFPT Γ-point phonons, permittivity and Born charges with their ground state (30 atoms, 24 k-points, further k-points of its own for the field's response): 2.6 min on 16 vCPUs (AMD EPYC).", "Our DFT code, r²SCAN DFPT Γ-point phonons with their ground state (30 atoms, 96 k-points): 2.8 min on 16 vCPUs (AMD EPYC).", "pydefect, finite-size charge corrections, 55 runs: 1 to 3 s each on 4 vCPUs, summing to 2.3 min.", "Its runs, timed or not, include those on the perfect crystal, and any on an element, but not those behind its hull of competing phases."]}}